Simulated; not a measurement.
{"formula": "Cu3Fe4(PO4)6", "space_group": "P-1", "property": "relaxed structure and formation energy", "method": {"name": "r²SCAN+U (U = 2.5 eV on Fe)", "program": "dft", "known_error": "On oxides and halides with a U in our tests, it missed measured formation enthalpies by 0.03 eV per atom and volumes by 1% on average. Its competing phases and elements may have used any of our builds. Put on one zero, their energies agreed within 0.13 meV per atom in nine of ten, but about one magnetic run in fifty ended in another state."}, "notes": ["A learned potential took the relaxation's first steps, and DFT finished it. No distortion of lower symmetry was looked for, except any that an order of spins or orbitals brings, so the crystal may be unstable against one.", "The hull is built from a list of measured and predicted phases of these elements, in the same method. Most of those were relaxed by a learned potential and then loosely by DFT, which in a few left the potential's cell as it was.", "The energies of the metals with a U, and of O₂, F₂ and Cl₂, each have a shift that is fitted to measured formation enthalpies.", "A label such as Cu1 counts that element's sites, in the structure's order.", "The formation energy is relative to fcc Cu, Fe's fitted energy, black P (measured enthalpies usually start from red P or else from white P, which lies higher) and O₂'s fitted energy.", "Our list of phases has no other structure of this formula, so none was compared.", "r²SCAN binds monovalent Cu in oxides too weakly against divalent Cu and the metal, by about 0.1 eV for each Cu atom in our test against measurement. So it makes Cu₂O unstable against CuO and Cu, though the real one is stable.", "Its gap is called direct or indirect in the zone of the magnetic cell, which is twice as large as the crystal's primitive cell and folds its bands.", "r²SCAN+U can choose the wrong magnetic order, or give one to a crystal that really has none."], "caution": "Some of these results are doubtful; see the notes after them.", "structure": {"cell": {"a": 6.269, "b": 7.871, "c": 9.348, "alpha": 105.53, "beta": 106.68, "gamma": 101.16}, "sites": [["Cu", "1a", 0, 0, 0], ["Cu", "2i", 0.2591, 0.7986, 0.265], ["Fe", "2i", 0.0452, 0.7202, 0.5213], ["Fe", "2i", 0.3879, 0.447, 0.118], ["P", "2i", 0.0945, 0.6012, 0.8343], ["P", "2i", 0.2309, 0.1468, 0.7728], ["P", "2i", 0.4067, 0.2289, 0.3782], ["O", "2i", 0.0219, 0.1983, 0.6743], ["O", "2i", 0.0698, 0.5565, 0.6573], ["O", "2i", 0.1223, 0.528, 0.1587], ["O", "2i", 0.1167, 0.7981, 0.9207], ["O", "2i", 0.2042, 0.9461, 0.7013], ["O", "2i", 0.2272, 0.1924, 0.9455], ["O", "2i", 0.2514, 0.2749, 0.4723], ["O", "2i", 0.2961, 0.0356, 0.2503], ["O", "2i", 0.3093, 0.5437, 0.9162], ["O", "2i", 0.3562, 0.7492, 0.4996], ["O", "2i", 0.4403, 0.3626, 0.288], ["O", "2i", 0.4628, 0.2646, 0.7767]], "relaxed_in": "r²SCAN+U (U = 2.5 eV on Fe)", "before_relaxation": {"source": "a calculated one from the Open Quantum Materials Database", "space_group": "P-1", "cell": {"a": 6.246, "b": 7.856, "c": 9.305, "alpha": 105.7, "beta": 106.99, "gamma": 101.18}, "sites": [["Cu", "1a", 0, 0, 0], ["Cu", "2i", 0.2649, 0.8009, 0.2721], ["Fe", "2i", 0.0452, 0.7172, 0.5203], ["Fe", "2i", 0.3861, 0.4487, 0.1161], ["P", "2i", 0.0968, 0.6028, 0.8356], ["P", "2i", 0.2299, 0.1447, 0.7709], ["P", "2i", 0.4048, 0.2293, 0.376], ["O", "2i", 0.0178, 0.1937, 0.6696], ["O", "2i", 0.0731, 0.5551, 0.6568], ["O", "2i", 0.1212, 0.5273, 0.1579], ["O", "2i", 0.1238, 0.8023, 0.922], ["O", "2i", 0.2083, 0.9431, 0.701], ["O", "2i", 0.2257, 0.1919, 0.9452], ["O", "2i", 0.2506, 0.2801, 0.471], ["O", "2i", 0.2918, 0.0339, 0.247], ["O", "2i", 0.3127, 0.5441, 0.9187], ["O", "2i", 0.3569, 0.7484, 0.4974], ["O", "2i", 0.4448, 0.362, 0.2852], ["O", "2i", 0.4614, 0.264, 0.7728]]}}, "values": {"formation_energy_eV_per_atom": -2.044, "energy_above_hull_meV_per_atom": 0, "band_gap_eV": 1.02, "gap_is_direct": false, "least_direct_gap_eV": 1.03, "density_g_per_cm3": 4.01, "volume_Å3_per_atom": 11.0, "magnetic_order": "antiferromagnetic", "kind_of_order_is_decided_in_this_method": true, "net_moment_μB_per_formula_unit": 0.0, "dimensions_of_bonding": 3, "is_polar": false, "nearest_neighbours_Å": {"P–O": 1.5, "Fe–O": 1.85, "Cu–O": 1.88}, "neighbours": {"Cu1": "6 O (2 at 1.93, 2 at 2.14 and 2 at 2.44 Å) [CuO₆ octahedron, uneven bonds, angles 82 to 98°]", "Cu2": "5 O (4 at 1.88 to 2.02 and 1 at 2.26 Å)", "Fe1 and Fe2": "6 O at 1.85 to 2.19 Å [FeO₆ octahedron, uneven bonds, angles 76 to 105°]", "P1, P2 and P3": "4 O at 1.50 to 1.57 Å", "O1, O3, O6 and O12": "1 P at 1.55 to 1.57 Å, 1 Cu at 1.98 to 2.14 Å and 1 Fe at 1.99 to 2.11 Å", "O2 and O9": "1 P at 1.55 to 1.56 Å and 2 Fe at 2.00 to 2.19 Å", "O4": "1 P at 1.50 Å and 1 Cu at 1.93 Å (P–O–Cu 155°)", "O5, O7 and O11": "1 P at 1.50 to 1.53 Å and 1 Fe at 1.85 to 1.93 Å (P–O–Fe 147 to 158°)", "O8": "1 P at 1.54 Å and 2 Cu at 1.88 and 2.44 Å", "O10": "1 P at 1.54 Å, 1 Fe at 1.99 Å (P–O–Fe 130°) and 1 Cu at 2.26 Å"}, "shortest_distances_of_other_pairs_Å": {"Cu–Fe": 3.11, "Fe–Fe": 3.14, "Cu–Cu": 3.48}, "lowest_mixture_of_other_formulas": [{"formula": "CuFe2(P2O7)2", "space_group": "P2_1/c", "share_of_atoms": 0.568, "formation_energy_eV_per_atom": -2.172, "structure_is_from": "the Materials Project"}, {"formula": "CuFeO(PO4)", "space_group": "Pnma", "share_of_atoms": 0.432, "formation_energy_eV_per_atom": -1.872, "structure_is_from": "the Materials Project"}], "energy_above_that_mixture_meV_per_atom": -2}, "notes_on_the_results": {"notes": ["Through its 6 O, Cu1 shares corners with 2 Cu (Cu–O–Cu 106°), 2 Fe and 6 P. Through its 5 O, Cu2 shares edges with 2 Fe, and corners with 1 Cu (Cu–O–Cu 106°) and 5 P. Through its 6 O, Fe1 shares edges with 1 Cu and 1 Fe, and corners with 6 P. Through its 6 O, Fe2 shares edges with 1 Cu and 1 Fe, and corners with 1 Cu and 6 P. Through its 4 O, P1 shares corners with 2 Cu and 5 Fe. Through its 4 O, P2 shares corners with 3 Cu and 4 Fe. Through its 4 O, P3 shares corners with 3 Cu and 3 Fe.", "The relaxed crystal is itself among the listed phases, one from OQMD.", "Occupations of the d shells' natural orbitals, out of 1 for each spin, with U = 2.5 eV on Fe: Fe1, majority 1.00 × 2, 0.99 × 3 and minority 0.24, 0.19, 0.12, 0.09, 0.08; Fe2, majority 1.00 × 3, 0.99 × 2 and minority 0.22, 0.20, 0.13, 0.11, 0.07.", "The crystal has moments on Cu, which has no U, and in our tests on such compounds the gap in r²SCAN+U was typically a third of HSE06's."]}, "run_times": {"relaxation_and_ground_state": ["The learned potential PET-OMat, first guess at the structure, which DFT may not use (37 atoms): 23 s on 4 vCPUs (AMD EPYC).", "r²SCAN+U single point, 71 runs: from 12 s (37 atoms, 36 k-points, light settings) to 79 s (74 atoms, 60 k-points, spin-polarised) on 16 vCPUs (AMD EPYC), summing to 37 min.", "r²SCAN+U relaxation, 2 runs (spin-polarised, 6 steps): 37 s (37 atoms, 36 k-points) and 62 s (74 atoms, 18 k-points) on 16 vCPUs (AMD EPYC).", "r²SCAN+U single point with band energies, 2 runs (74 atoms, 60 k-points, spin-polarised): 2.7 min (bands at 76 k-points) and 3.0 min (bands at 66 k-points) on 16 vCPUs (AMD EPYC).", "Together these used 12 vCPU-hours."]}}